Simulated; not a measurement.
{"formula": "SrAg2S2", "space_group": "P-3m1", "property": "phonon spectrum", "method": {"name": "harmonic phonons by finite displacements in r²SCAN", "program": "The DFT code for the forces and phonopy 4.13 for the interpolation, with our own scripts for the force constants and sums", "known_error": "In our tests of r²SCAN on insulators without moments, the highest optical frequency at Γ, without any longitudinal shift, was typically 1.3% from the measured one (91 crystals) and the entropy at 298 K 1.2% (62), with nine in ten within about 6 and 4%, but one soft polar mode was 30% too low."}, "notes": ["The force constants are from frozen waves at 8 distinct wavevectors, on a superlattice that is at least 14 Å across.", "The LO–TO splitting is from Born charges and ε∞ found by perturbation theory with r²SCAN.", "The sums over the modes are given whether or not the crystal survives to each temperature, and leave out anharmonicity and thermal expansion.", "An instability between the calculated wavevectors could be missed, as could a weak one to a uniform strain.", "The Debye temperature is that of a Debye spectrum with the same mean frequency, and can lie far from the usual one, which rests on the sound waves.", "The dispersion's lines are in the reciprocal axes of the conventional cell, and run from Γ up to the wave that doubles the primitive cell. A point with * is interpolated, which is least sure for the lowest branches, and can make a real mode imaginary. At ζ = 0 the longitudinal modes have their shift for that direction.", "The remaining notes are on the crystal's structure and ground state.", "r²SCAN puts Cu's and Ag's filled d levels too high, so such a compound's gap is typically 0.6 to 1.1 eV too narrow, and can close."], "values": {"has_imaginary_modes": false, "highest_frequency_cm-1": 275, "optical_frequencies_at_gamma_cm-1": [65, 65, 72, 72, 73, 119, 176, 176, 180, 193, 193, 259], "frequencies_at_zone_boundary_cm-1": {"A": [38, 38, 42, 42, 68, 73, 93, 93, 119, 170, 170, 195, 195, 230, 275], "L": [41, 48, 55, 66, 66, 78, 96, 102, 147, 198, 201, 213, 218, 252, 258], "M": [42, 50, 52, 62, 70, 82, 102, 102, 146, 193, 208, 216, 228, 248, 256]}, "dispersion_cm-1": {"(ζ, 0, 0)": {"ζ = 0": [0, 0, 0, 65, 65, 72, 73, 76, 119, 176, 180, 193, 193, 251, 259], "ζ = 1/8*": [23, 24, 42, 62, 62, 72, 78, 85, 122, 178, 180, 197, 203, 250, 258], "ζ = 1/4": [36, 44, 55, 59, 62, 72, 89, 113, 121, 185, 187, 206, 223, 245, 257], "ζ = 3/8*": [41, 49, 54, 62, 67, 74, 99, 111, 137, 190, 200, 213, 232, 244, 257], "ζ = 1/2": [42, 50, 52, 62, 70, 82, 102, 102, 146, 193, 208, 216, 228, 248, 256]}, "(ζ, ζ, 0)": {"ζ = 0": [0, 0, 0, 65, 65, 72, 73, 76, 119, 176, 180, 193, 193, 251, 259], "ζ = 1/6*": [40, 47, 55, 59, 66, 72, 94, 118, 120, 190, 192, 209, 229, 242, 255], "ζ = 1/4": [43, 49, 53, 68, 70, 73, 103, 114, 136, 203, 208, 222, 235, 241, 251], "ζ = 1/3*": [43, 51, 51, 69, 75, 75, 96, 131, 131, 214, 216, 216, 243, 243, 246], "ζ = 1/2": [42, 50, 52, 62, 70, 82, 102, 102, 146, 193, 208, 216, 228, 248, 256]}, "(0, 0, ζ)": {"ζ = 0": [0, 0, 0, 65, 65, 72, 72, 73, 122, 176, 176, 193, 193, 256, 259], "ζ = 1/8*": [12, 12, 24, 60, 60, 73, 77, 77, 121, 175, 175, 193, 193, 249, 265], "ζ = 1/4*": [23, 23, 46, 54, 54, 73, 84, 84, 121, 173, 173, 194, 194, 240, 271], "ζ = 3/8*": [32, 32, 47, 47, 62, 73, 90, 90, 120, 171, 171, 194, 194, 233, 274], "ζ = 1/2": [38, 38, 42, 42, 68, 73, 93, 93, 119, 170, 170, 195, 195, 230, 275]}}, "density_of_states": {"bin_width_cm-1": 20, "percent_of_modes": [0, 2, 19, 18, 5, 9, 4, 2, 1, 8, 13, 5, 12, 1]}, "mean_frequency_cm-1": 134, "mean_frequency_by_element_cm-1": {"Ag": 65, "Sr": 118, "S": 210}, "debye_temperature_of_the_mean_frequency_K": 257, "widest_gap_cm-1": 23, "branch_groups": [{"branches": 9, "range_cm-1": [0, 147], "kinetic_energy_percent": {"Ag": 65, "Sr": 30}}, {"branches": 6, "range_cm-1": [170, 275], "kinetic_energy_percent": {"S": 92}}], "zero_point_energy_meV_per_atom": 24.9, "vibrational_free_energy_meV_per_atom": {"50 K": 24, "100 K": 17, "200 K": -9, "298 K": -47, "600 K": -205, "1000 K": -475}, "vibrational_entropy_J_per_K_mol_atoms": {"50 K": 7.5, "100 K": 17.5, "200 K": 31.9, "298 K": 41.2, "600 K": 58.2, "1000 K": 70.9}, "isochoric_heat_capacity_J_per_K_mol_atoms": {"50 K": 11.0, "100 K": 18.0, "200 K": 22.7, "298 K": 23.9, "600 K": 24.7, "1000 K": 24.8}, "isochoric_specific_heat_at_298_K_J_per_g_K": 0.325, "mean_on_site_force_constant_N_per_m": {"Ag": 33, "Sr": 81, "S": 87}, "rms_displacement_along_one_axis_at_298_K_Å": {"Ag": 0.15, "Sr": 0.099, "S": 0.1}, "rms_displacement_along_one_axis_at_0_K_Å": {"Ag": 0.052, "Sr": 0.043, "S": 0.053}, "rms_displacement_by_axis_at_298_K_Å": {"Ag": {"c": 0.144, "perpendicular to c": 0.153}, "Sr": {"c": 0.104, "perpendicular to c": 0.096}, "S": {"c": 0.1, "perpendicular to c": 0.1}}}, "structure": {"cell": {"a": 4.282, "c": 7.02}, "sites": [["Ag", "2d", "1/3", "2/3", 0.379], ["Sr", "1a", 0, 0, 0], ["S", "2d", "1/3", "2/3", 0.7603]], "relaxed_in": "r²SCAN", "starting_structure": "a calculated one from the Alexandria database"}, "ground_state": {"method": "r²SCAN", "program": "dft", "energy_above_hull_meV_per_atom": 2, "magnetic_order": "none"}, "notes_on_the_results": {"notes": ["The optical frequencies at Γ are without the shift of the longitudinal modes, which takes none above the highest.", "The zone's boundary is listed only where a wave doubles the cell. The softest mode there has 52% of its kinetic energy on Ag, 30% on Sr and 18% on S, and moves the atoms mostly perpendicular to c. Sr moves furthest."]}, "run_times": {"this_property": ["r²SCAN single point, 7 runs (5 atoms, 288 k-points): 8 to 19 s each on 4 vCPUs (AMD EPYC), summing to 2.0 min.", "r²SCAN single point, 33 runs: from 9 s (10 atoms, 144 k-points) to 29 s (20 atoms, 72 k-points) on 16 vCPUs (AMD EPYC), summing to 9.5 min.", "r²SCAN DFPT permittivity and Born charges with their ground state (5 atoms, 243 k-points, further k-points of its own for the field's response): 19 s on 16 vCPUs (AMD EPYC).", "phonopy, phonon spectrum and thermal properties from given force constants (5 atoms): 2 s on 4 vCPUs (AMD EPYC).", "phonopy, phonon density of states from given force constants (5 atoms): 1 s on 4 vCPUs (AMD EPYC).", "phonopy, phonon dispersion from given force constants (5 atoms): 1 s on 4 vCPUs (AMD EPYC).", "Together these used 2.8 vCPU-hours."]}}